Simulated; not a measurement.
{"formula": "EuPd3S4", "space_group": "Pm-3n", "property": "magnetic ground state among collinear orders", "method": {"name": "r²SCAN", "program": "dft", "known_error": "On compounds whose moments are Eu's in our tests, it told rightly whether a magnet has a net moment or is an antiferromagnet in 40 of 65, gave a net moment to 25 of the 51 antiferromagnets, and gave moments to all 6 that have no magnetic order. Its competing phases and elements may have used one too. Put on one zero, their energies agreed within 0.13 meV per atom in nine of ten, but about one magnetic run in fifty ended in another state."}, "notes": ["The moments are spins alone, and a site's is that within a sphere whose radius is about 0.4 of its atom's shortest bond.", "The polarisation is averaged over about 0.1 eV.", "Eu's filled 4f levels lie too high, and can add states of one spin at the Fermi level, so the polarisation may be far too large.", "r²SCAN puts Eu's filled 4f levels too high, which narrows the gap of a compound of divalent Eu or closes it, and its volume can be 5% too small.", "r²SCAN can choose the wrong magnetic order in a metal."], "caution": "Some of these results are doubtful; see the notes after them.", "values": {"magnetic_order": "ferromagnetic", "kind_of_order_is_decided_in_this_method": true, "net_moment_μB_per_formula_unit": 6.57, "magnetisation_T": 0.51, "site_moments_μB": {"Eu": 6.53}, "spin_polarisation_at_fermi_level_percent": 58, "list_of_orders": [{"order": "parallel spins", "energy_meV_per_magnetic_atom": 0}, {"order": "spins opposed in half of the Eu–Eu pairs at 5.81 Å and all at 6.71 Å", "energy_meV_per_magnetic_atom": 6.6}, {"order": "spins opposed in half of the Eu–Eu pairs at 5.81 Å and 2/3 at 6.71 Å", "energy_meV_per_magnetic_atom": 6.6}, {"order": "spins opposed in half of the Eu–Eu pairs at 5.81 Å and 1/3 at 6.71 Å", "energy_meV_per_magnetic_atom": 7.7}, {"order": "spins opposed in all of the Eu–Eu pairs at 5.81 Å and none at 6.71 Å", "energy_meV_per_magnetic_atom": 21}]}, "measured": ["Measured on EuPd3S4 (Pm-3): saturation moment per atom 0.4625 μB (in a saturating field, magnetisation below 3 K)."], "structure": {"cell": {"a": 6.708}, "sites": [["Eu", "2a", 0, 0, 0], ["Pd", "6c", 0.25, 0, 0.5], ["S", "8e", 0.25, 0.25, 0.25]], "relaxed_in": "r²SCAN", "starting_structure": "a calculated one from the Materials Project"}, "ground_state": {"method": "r²SCAN", "program": "dft", "energy_above_hull_meV_per_atom": 0}, "notes_on_the_results": {"notes": ["By their coarse meshes of k-points, the list's energies can be several meV off.", "The pairs that S bridges at over 140° are Eu–S–Eu at 5.81 Å (180°).", "This is the lowest state found from nine collinear starts. The list's distances and energies, per Eu, are from rougher runs with fewer k-points, on the structure relaxed from parallel spins. With the full k-points, and relaxed only where that promised a gain, the best other state of short period lies 5.1 meV per Eu higher. An order that turns over less often, as with two layers up and two down, lies closer to parallel spins, at +4.8 meV per Eu with the full k-points, but isn't counted as the best other state."]}}